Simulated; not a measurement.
{"formula": "PBr7", "space_group": "Pnma", "property": "surface energy and band edges", "of": {"face": "(1 1 1)", "termination": "Br, with Br at 0.37 Å and 2 Br at 0.66 Å beneath it as cut"}, "method": {"name": "r²SCAN+rVV10 on a slab, with HSE06 for the band edges that are marked so", "program": "dft", "known_error": "In our tests on ten faces, ionisation energies were on average 0.4 eV off in HSE06 and 0.8 in r²SCAN, and up to 1.1 and 1.7 too low (MgO), and seven faces' affinities 0.3 and 0.4 eV off on average, and up to 0.9 and 1.2; the surface energy is untested."}, "notes": ["The band edges are the crystal's own, and leave out the face's states in the gap.", "Layers, chains or molecules can stay where the learned potential left them, with forces under the limit, so the outer atoms' moves are unsure.", "The cut breaks 2.1 Br–Br (3.07 Å) bonds per nm², for the two new faces together.", "The slab is bare and stoichiometric. A learned potential (PET-OMat) chose its cut and starting positions, from which r²SCAN+rVV10 relaxed it, with its middle held. A reconstruction may have been missed.", "The remaining notes are on the crystal's structure and ground state.", "The gap of a halide in r²SCAN+rVV10 is typically 25 to 35% too narrow, by our tests."], "caution": "Some of these results are doubtful; see the notes after them.", "values": {"surface_energy_J_per_m2": 0.17, "ionisation_energy_eV": 6.36, "electron_affinity_eV": 4.64, "ionisation_energy_hse06_eV": 6.77, "electron_affinity_hse06_eV": 4.35, "gap_at_face_eV": 1.44, "filled_surface_states_above_valence_top_eV": 0.29, "tensile_surface_stress_averaged_over_directions_N_per_m": 0.2, "outer_atoms_move_out_from_slab_middle_A": {"Br": 0.0}}, "structure": {"cell": {"a": 9.432, "b": 7.595, "c": 14.328}, "sites": [["P", "4c", 0.1124, 0.25, 0.153], ["Br", "4c", 0.0708, 0.25, 0.3017], ["Br", "4c", 0.065, 0.25, 0.5232], ["Br", "4c", 0.0848, 0.25, 0.7985], ["Br", "4c", 0.3121, 0.25, 0.8766], ["Br", "4c", 0.4137, 0.25, 0.4223], ["Br", "8d", 0.2369, 0.0226, 0.1133]], "relaxed_in": "r²SCAN+rVV10", "starting_structure": "a measured one from the Crystallography Open Database", "slab": {"atoms": 96, "thickness_A": 16.4, "surface_cell": {"a": 12.11, "b": 16.22, "gamma": 72.9}}}, "ground_state": {"method": "r²SCAN+rVV10", "program": "dft", "energy_above_hull_meV_per_atom": 0, "magnetic_order": "none"}, "notes_on_the_results": {"notes": ["Another cut of this face, which the learned potential puts about as low or lower, wasn't calculated to the end or failed a check.", "The remaining notes are on the crystal's structure and ground state.", "Its volume ends 6% smaller than in the measured structure from which it began. The calculation leaves out thermal and zero-point expansion."]}, "run_times": {"this_property": ["The learned potential PET-OMat, first guess at the structure, which DFT may not use (32 atoms): 16 s on 4 vCPUs (AMD EPYC).", "The learned potential PET-OMat, screening and relaxations of candidate slabs, 3 runs (at most 128 atoms): from 2.4 min (1 face) to 13 min (14 faces) on 16 vCPUs, summing to 19 min.", "r²SCAN+rVV10 relaxation in a fixed cell, 11 runs (cell with vacuum): from 38 s (96 atoms, 2 k-points, 8 steps) to 2.9 min (64 atoms, 2 k-points, 26 steps) on 16 vCPUs (AMD EPYC), summing to 16 min.", "r²SCAN+rVV10 single point, 20 runs: from 8 s (32 atoms, 20 k-points) to 59 s (96 atoms, 6 k-points, cell with vacuum) on 16 vCPUs, summing to 9.7 min.", "r²SCAN+rVV10 single point with band energies, 6 runs: from 9 s (32 atoms, 12 k-points, bands at 1 k-point) to 3.1 min (96 atoms, 4 k-points, bands at 12 k-points, cell with vacuum) on 16 vCPUs, summing to 11 min.", "r²SCAN+rVV10 single point with band energies (32 atoms, 8 k-points, bands at 1 k-point): 19 s on 4 vCPUs (AMD EPYC).", "HSE06 single point with band energies (32 atoms, 4 k-points, bands at 2 k-points): 21 s on 32 vCPUs (AMD EPYC).", "HSE06 single point, 5 runs (64 atoms, cell with vacuum): from 58 s (1 k-point) to 92 s (2 k-points) on 16 vCPUs (AMD EPYC), summing to 6.2 min.", "Together these used 17 vCPU-hours.", "These runs were for 6 cuts of its faces together."]}}